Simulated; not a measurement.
{"formula": "AuZrF6", "space_group": "P-1", "property": "lattice thermal conductivity", "of": {"temperature_K": 300}, "method": {"name": "harmonic phonons by finite displacements in r²SCAN+rVV10", "program": "Our DFT code for the forces and phonopy 4.13 for the interpolation, with our own scripts for the force constants and sums", "known_error": "In our tests of r²SCAN, 11 of 136 crystals with a measured structure had an imaginary mode, and in 7 crystals whose lowest mode was at 20i to 73i cm⁻¹, VASP's lay within 9 cm⁻¹ of it."}, "notes": ["The values leave out spin–orbit coupling.", "The remaining notes are on the crystal's structure and ground state.", "Without a U, the gap in r²SCAN+rVV10 of a compound with moments on an open d shell can be several times too narrow.", "With spin–orbit coupling a gap in r²SCAN+rVV10 is usually too narrow, so it needn't be nearer the real one than the gap without.", "r²SCAN+rVV10 can choose the wrong magnetic order, or give one to a crystal that really has none."], "caution": "Some of these results are doubtful; see the notes after them.", "structure": {"cell": {"a": 4.904, "b": 5.193, "c": 5.762, "alpha": 86.44, "beta": 69.09, "gamma": 60.68}, "sites": [["Au", "1a", 0, 0, 0], ["Zr", "1g", 0, 0.5, 0.5], ["F", "2i", 0.1185, 0.1524, 0.2634], ["F", "2i", 0.2139, 0.2046, 0.7209], ["F", "2i", 0.4286, 0.4757, 0.2849]], "relaxed_in": "r²SCAN+rVV10", "starting_structure": "a calculated one from the Alexandria database"}, "values": {"conductivity_W_per_m_K": null}, "ground_state": {"method": "r²SCAN+rVV10", "program": "our DFT code", "energy_above_hull_meV_per_atom": 143, "magnetic_order": "antiferromagnetic"}, "notes_on_the_results": {"notes": ["No conductivity was calculated, since the Boltzmann equation needs every phonon to be real.", "There are imaginary modes at 1 of the 8 wavevectors that were calculated. The lowest calculated mode is 26i cm⁻¹ at Γ. It has 85% of its kinetic energy on F, and moves the atoms mostly along c. F moves furthest. So the crystal would distort at 0 K, unless zero-point motion prevents it. Heat can make such a structure stable, which harmonic phonons can't show.", "The remaining notes are on the crystal's structure and ground state.", "Learned potentials relaxed some other structures of this formula and put them higher, and DFT didn't calculate them, so one may still be lower."]}, "run_times": {"this_property": ["Our DFT code, r²SCAN+rVV10 single point, 124 runs (spin-polarised): from 10 s (16 atoms, 128 k-points) to 2.7 min (32 atoms, 64 k-points) on 16 vCPUs, summing to 98 min.", "Our DFT code, PBEsol+U single point, 4 runs (16 atoms, spin-polarised): from 8 s (24 k-points, light settings) to 15 s (48 k-points) on 4 vCPUs (Intel Xeon), summing to 48 s.", "Our DFT code, PBEsol+U search for the lowest filling of the orbitals, 2 runs (16 atoms, spin-polarised, light settings): 5 s (12 k-points) and 7 s (18 k-points) on 4 vCPUs (Intel Xeon).", "Our DFT code, PBEsol+U relaxation, 3 runs (16 atoms, spin-polarised): from 7 s (40 k-points, 2 steps) to 29 s (48 k-points, 13 steps) on 16 vCPUs, summing to 64 s.", "Our DFT code, PBEsol+U single point with band energies, 2 runs (16 atoms, 144 k-points, spin-polarised): 16 s (bands at 67 k-points) and 49 s (bands at 145 k-points) on 16 vCPUs (Intel Xeon).", "Our DFT code, PBEsol+U DFPT permittivity and Born charges with their ground state (16 atoms, 60 k-points, further k-points of its own for the field's response, spin-polarised): 57 s on 16 vCPUs (AMD EPYC).", "phonopy, phonon spectrum and thermal properties from given force constants (8 atoms): 4 s on 4 vCPUs (Intel Xeon).", "phonopy, phonon density of states from given force constants (8 atoms): 4 s on 4 vCPUs (Intel Xeon).", "Together these used 27 vCPU-hours."]}}